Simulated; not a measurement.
{"formula": "LaCeBeN3", "space_group": "P2_1/m", "property": "Bader charges", "method": {"name": "r²SCAN, with Bader's analysis of the density", "program": "our DFT code", "known_error": "In our tests on over 100 crystals, our DFT code's and VASP's mean charges of an element differed by 0.01 e in the median, and by about 0.3 e at most, in perchlorates, where our DFT code's match a calculation with all the electrons."}, "notes": ["Sites are numbered by element in the order of the structure's list, and are given only where an element's atoms differ by 0.05 e or more.", "A Bader charge is not an oxidation state: in a salt it's usually smaller, and in an alloy it also counts how the atoms share the space.", "Our own script averages the atoms' charges, and gives any maximum of the density on a bond between two like atoms of a non-metal or metalloid to those atoms."], "values": {"mean_charges_e": {"La": 1.9, "Ce": 2.01, "Be": 1.69, "N": -1.87}, "charges_of_unlike_sites_e": {"N1": -2.12, "N2": -1.86, "N3": -1.62}, "mean_basin_volumes_Å3": {"La": 19.4, "Ce": 17.3, "Be": 1.6, "N": 16.3}}, "structure": {"cell": {"a": 6.984, "b": 3.428, "c": 7.403, "beta": 100.1}, "sites": [["La", "2e", 0.2145, 0.25, 0.1714], ["Ce", "2e", 0.1887, 0.25, 0.6537], ["Be", "2e", 0.6005, 0.25, 0.0715], ["N", "2e", 0.4921, 0.25, 0.8504], ["N", "2e", 0.8467, 0.25, 0.1254], ["N", "2e", 0.8509, 0.25, 0.5808]], "relaxed_in": "r²SCAN", "starting_structure": "a calculated one from the Alexandria database"}, "ground_state": {"method": "r²SCAN", "program": "our DFT code", "energy_above_hull_meV_per_atom": 20, "magnetic_order": "none"}, "notes_on_the_results": {"notes": ["The remaining notes are on the crystal's structure and ground state.", "At its size, the gap in r²SCAN is typically 20 to 40% too narrow, by our tests, and can be under half the real one."]}, "run_times": {"this_property": ["Our DFT code, r²SCAN single point with Bader charges (12 atoms, 210 k-points): 93 s on 4 vCPUs (Intel Xeon)."]}}